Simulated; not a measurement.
{"formula": "Sr2Co2O5", "space_group": "Ima2", "property": "the elastic constants, and the bulk, shear and Young's moduli", "method": {"name": "small strains, starting from the crystal as relaxed in vdW-DF-cx", "program": "VASP 6.6.1", "run_in": "vdW-DF-cx", "as_run": ["VASP strained the relaxed crystal, in vdW-DF-cx."], "in_general": "The cell is strained slightly along each independent direction, its atoms are relaxed, and the elastic constants are read from the stresses, in the ground state's own method and magnetic order. The moduli are Hill's means for a dense polycrystal at 0 K. They say how a perfect crystal gives at first, and nothing of when it yields or breaks. Our DFT code, VASP or ABINIT gives the forces and stresses, and our own scripts fit the constants to them. Outside our DFT code they also relax the atoms, and they correct VASP's stress for its cutoff.", "caveats": ["The ground state's runs didn't search the filling of the open d or f shell, so a state of lower energy, perhaps with a gap, may have been missed."]}, "notes": ["VASP strained the relaxed crystal, in vdW-DF-cx."], "structure": {"cell": {"a": 16.14, "b": 5.365, "c": 5.3}, "sites": [["Sr", "8c", 0.1102, 0.0072, 0], ["Co", "4a", 0, 0, 0.4974], ["Co", "4b", 0.25, 0.5652, 0.0378], ["O", "4b", 0.25, 0.6071, 0.3965], ["O", "8c", 0.003, 0.7488, 0.2492], ["O", "8c", 0.1419, 0.021, 0.4904]], "relaxed_in": "vdW-DF-cx", "starting_structure": "a measured one from the Crystallography Open Database"}, "values": {"bulk_modulus_in_GPa": null, "shear_modulus_in_GPa": null, "Young's_modulus_in_GPa": null}, "notes_on_the_results": {"notes": ["Stiffness: no result. A strained cell's calculation didn't finish."]}, "run_times": {"this_calculation": ["The learned potential PET-OMat, finite-difference Hessian to precondition DFT's relaxation (18 atoms): 9 s on 4 vCPUs (AMD EPYC).", "VASP, vdW-DF-cx relaxation in a fixed cell for the elastic constants, unfinished (18 atoms, 11×11×11 k-mesh, spin-polarised): 10 h on 32 vCPUs (AMD EPYC).", "Together these used 320 vCPU-hours."]}}